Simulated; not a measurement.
{"formula": "Li2GaBO4", "space_group": "I-4", "property": "relaxed structure and formation energy", "method": {"name": "r²SCAN", "program": "dft", "known_error": "On oxides and halides in our tests, it missed measured formation enthalpies by 0.07 eV per atom and volumes by 1% on average. Its competing phases and elements may have used any of our builds. Put on one zero, their energies agreed within 0.13 meV per atom in nine of ten, but about one magnetic run in fifty ended in another state."}, "notes": ["A learned potential took the relaxation's first steps, and DFT finished it. No distortion of lower symmetry was looked for, except any that an order of spins or orbitals brings, so the crystal may be unstable against one.", "The hull is built from a list of measured and predicted phases of these elements, in the same method. Most of those were relaxed by a learned potential and then loosely by DFT, which in a few left the potential's cell as it was.", "A label such as Li1 counts that element's sites, in the structure's order.", "The formation energy is relative to bcc Li, α-Ga, α-rhombohedral B and O₂ molecules.", "Our list of phases has no other structure of this formula, so none was compared.", "The gap in r²SCAN is typically 20 to 30% too narrow, by our tests."], "structure": {"cell": {"a": 4.344, "c": 7.531}, "sites": [["Li", "2a", 0, 0, 0], ["Li", "2c", 0, 0.5, 0.25], ["Ga", "2b", 0, 0, 0.5], ["B", "2d", 0, 0.5, 0.75], ["O", "8g", 0.1929, 0.2912, 0.6391]], "relaxed_in": "r²SCAN", "before_relaxation": {"source": "a calculated one from the Alexandria database", "space_group": "I-4", "cell": {"a": 4.41, "c": 7.606}, "sites": [["Li", "2a", 0, 0, 0], ["Li", "2c", 0, 0.5, 0.25], ["Ga", "2b", 0, 0, 0.5], ["B", "2d", 0, 0.5, 0.75], ["O", "8g", 0.1905, 0.2915, 0.6394]]}}, "values": {"formation_energy_eV_per_atom": -2.359, "energy_above_hull_meV_per_atom": 31, "cohesive_energy_eV_per_atom": 5.3, "band_gap_eV": 5.35, "gap_is_direct": false, "least_direct_gap_eV": 5.58, "density_g_per_cm3": 3.7, "volume_Å3_per_atom": 8.88, "magnetic_order": "none", "dimensions_of_bonding": 3, "is_polar": false, "nearest_neighbours_Å": {"B–O": 1.49, "Ga–O": 1.84, "Li–O": 1.92}, "neighbours": {"Li1": "4 O at 1.92 Å [LiO₄ tetrahedron, angles 107 to 114°]", "Li2": "4 O at 2.02 Å [LiO₄, with angles of 100 and 131°]", "Ga": "4 O at 1.84 Å [GaO₄ tetrahedron]", "B": "4 O at 1.49 Å", "O": "1 B at 1.49 Å, 1 Ga at 1.84 Å and 2 Li at 1.92 and 2.02 Å"}, "shortest_distances_of_other_pairs_Å": {"Li–Li": 2.87, "Li–Ga": 2.87}, "lowest_mixture_of_other_formulas": [{"formula": "LiBO2", "space_group": "I-42d", "share_of_atoms": 0.5, "formation_energy_eV_per_atom": -2.562, "structure_is_from": "the Materials Project"}, {"formula": "LiGaO2", "space_group": "Pna2_1", "share_of_atoms": 0.5, "formation_energy_eV_per_atom": -2.217, "structure_is_from": "the Materials Project"}], "energy_above_that_mixture_meV_per_atom": 31}, "notes_on_the_results": {"notes": ["Through its 4 O, each Li shares corners with 4 Li (Li–O–Li 94°), 4 Ga and 4 B. Through its 4 O, Ga shares corners with 8 Li and 4 B. Through its 4 O, B shares corners with 8 Li and 4 Ga.", "No moments survive from a start with parallel spins.", "The band gap is indirect, from the zone-boundary point k = (0.5, 0.5, 0) to Γ. The least direct gap lies at Γ. Here k is in the reciprocal axes of the conventional cell."]}, "run_times": {"relaxation_and_ground_state": ["The learned potential PET-MAD, first guess at the structure, which DFT may not use (8 atoms): 8 s on 4 vCPUs (AMD EPYC).", "r²SCAN single point, 2 runs (8 atoms): 7 s (128 k-points, spin-polarised) and 8 s (576 k-points) on 4 vCPUs (Intel Xeon).", "r²SCAN relaxation (8 atoms, 128 k-points, 5 steps): 11 s on 4 vCPUs (Intel Xeon).", "r²SCAN single point with band energies, 2 runs (8 atoms, 128 k-points): 5 s (bands at 8 k-points) and 9 s (bands at 126 k-points) on 4 vCPUs (Intel Xeon).", "Together these used 3.2 vCPU-minutes."]}}